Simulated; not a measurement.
{"formula": "Y4Ir3Ga16", "space_group": "P4/mmm", "property": "relaxed structure and formation energy", "method": {"name": "r²SCAN", "program": "dft", "known_error": "On alloys and other crystals with few anions or none in our tests, it missed measured formation enthalpies by 0.05 eV per atom and volumes by 1.5% on average. Its competing phases and elements may have used any of our builds. Put on one zero, their energies agreed within 0.13 meV per atom in nine of ten, but about one magnetic run in fifty ended in another state."}, "notes": ["A learned potential took the relaxation's first steps, and DFT finished it. No distortion of lower symmetry was looked for, except any that an order of spins or orbitals brings, so the crystal may be unstable against one.", "The values with spin–orbit coupling rest on a further run, with no atom moved. All the others leave it out.", "The hull is built from a list of measured and predicted phases of these elements, in the same method. Most of those were relaxed by a learned potential and then loosely by DFT, which in a few left the potential's cell as it was.", "In our tests the cohesive energies of 22 transition metals missed by 0.4 eV per atom on average, and a compound carries its elements' errors in proportion.", "The states at the Fermi level are averaged over about 0.1 eV.", "A label such as Ir1 counts that element's sites, in the structure's order.", "The formation energy is relative to hcp Y (ferromagnetic in r²SCAN, unlike the real metal; the moments lower that metal by about 40 meV per Y atom), fcc Ir and α-Ga.", "Our list of phases has no other structure of this formula, so none was compared."], "values": {"formation_energy_eV_per_atom": -0.671, "energy_above_hull_meV_per_atom": 0, "cohesive_energy_eV_per_atom": 4.29, "band_gap_eV": 0.0, "states_at_fermi_level_per_eV_per_atom": 0.14, "unenhanced_sommerfeld_coefficient_mJ_per_K2_per_mol_of_atoms": 0.34, "density_g_per_cm3": 8.2, "volume_Å3_per_atom": 18.04, "magnetic_order": "none", "formation_energy_with_spin_orbit_eV_per_atom": -0.666, "band_gap_with_spin_orbit_eV": 0.0, "states_at_fermi_level_with_spin_orbit_per_eV_per_atom": 0.14, "dimensions_of_bonding": 3, "is_polar": false, "nearest_neighbours_Å": {"Ir–Ga": 2.5, "Ga–Ga": 2.58, "Y–Ga": 2.99}, "neighbours": {"Y": "12 Ga at 2.99 to 3.08 Å and 1 Ir at 3.39 Å", "Ir1": "6 Ga at 2.50 Å [octahedron]", "Ir2": "8 Ga at 2.54 Å and 2 Y at 3.39 Å", "Ga1 and Ga3": "1 Ir at 2.50 Å, 4 Ga at 2.58 to 2.83 Å and 4 Y at 3.07 to 3.08 Å", "Ga2": "8 Ga (4 at 2.83 and 4 at 3.00 Å) and 4 Y at 3.05 Å [cuboctahedron]", "Ga4": "2 Ir at 2.54 Å, 7 Ga at 2.66 to 3.08 Å and 2 Y at 2.99 Å"}, "lowest_mixture_of_other_formulas": [{"formula": "Y2Ir3Ga9", "space_group": "Cmcm", "share_of_atoms": 0.609, "formation_energy_eV_per_atom": -0.739, "structure_is_from": "the Materials Project"}, {"formula": "Y3Ga8", "space_group": "C2/m", "share_of_atoms": 0.239, "formation_energy_eV_per_atom": -0.64, "structure_is_by_analogy": true}, {"formula": "YGa6", "space_group": "P4/nbm", "share_of_atoms": 0.152, "formation_energy_eV_per_atom": -0.345, "structure_is_from": "the Materials Project"}], "energy_above_that_mixture_meV_per_atom": -15}, "structure": {"cell": {"a": 6.109, "c": 11.118}, "sites": [["Y", "4i", 0, 0.5, 0.1947], ["Ir", "1a", 0, 0, 0], ["Ir", "2e", 0, 0.5, 0.5], ["Ga", "2g", 0, 0, 0.2252], ["Ga", "2h", 0.5, 0.5, 0.1946], ["Ga", "4j", 0.2889, 0.2889, 0], ["Ga", "8r", 0.2481, 0.2481, 0.3804]], "relaxed_in": "r²SCAN", "before_relaxation": {"source": "a guess, made by putting other elements into another crystal's structure, and relaxing or resizing it with learned potentials", "space_group": "P4/mmm", "cell": {"a": 6.112, "c": 11.124}, "sites": [["Y", "4i", 0, 0.5, 0.191], ["Ir", "1a", 0, 0, 0], ["Ir", "2e", 0, 0.5, 0.5], ["Ga", "2g", 0, 0, 0.2262], ["Ga", "2h", 0.5, 0.5, 0.202], ["Ga", "4j", 0.2892, 0.2892, 0], ["Ga", "8r", 0.249, 0.249, 0.3797]]}}, "notes_on_the_results": {"notes": ["The relaxed crystal is itself among the listed phases, one built by analogy with a form of Y₄Co₃Ga₁₆.", "No lower state came from starting with parallel spins."]}, "run_times": {"relaxation_and_ground_state": ["The learned potential PET-MAD, first guess at the structure, which DFT may not use (23 atoms): 16 s on 4 vCPUs (AMD EPYC).", "r²SCAN single point, 2 runs (23 atoms): 17 s (72 k-points, light settings) and 34 s (32 k-points, spin-polarised) on 4 vCPUs (Intel Xeon).", "r²SCAN single point, 3 runs (23 atoms): from 11 s (72 k-points, spin-polarised, light settings) to 28 s (192 k-points) on 16 vCPUs, summing to 51 s.", "r²SCAN relaxation, 2 runs (23 atoms): 18 s (192 k-points, 4 steps) and 21 s (100 k-points, 6 steps) on 16 vCPUs (Intel Xeon).", "r²SCAN single point with band energies (23 atoms, 128 k-points, bands at 78 k-points): 13 s on 16 vCPUs (AMD EPYC).", "r²SCAN single point with density of states (23 atoms, 75 k-points, 600-point k-mesh for the density of states): 18 s on 16 vCPUs (AMD EPYC).", "r²SCAN+SOC single point with density of states (23 atoms, 75 k-points, 600-point k-mesh for the density of states): 85 s on 16 vCPUs (Intel Xeon).", "Together these used 59 vCPU-minutes."]}}